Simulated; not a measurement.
{"formula": "Nb5Si3", "space_group": "P6_3/mcm", "property": "lattice thermal conductivity", "of": {"temperature_K": 300}, "method": {"name": "harmonic phonons by finite displacements in r²SCAN", "program": "Our DFT code for the forces and phonopy 4.13 for the interpolation, with our own scripts for the force constants and sums", "known_error": "In our tests of r²SCAN, 11 of 136 crystals with a measured structure had an imaginary mode, and in 7 crystals whose lowest mode was at 20i to 73i cm⁻¹, VASP's lay within 9 cm⁻¹ of it."}, "notes": ["The electrons are smeared by 0.15 eV, which weakens any anomaly that comes from the Fermi surface.", "In a metal an imaginary mode can depend on the functional: in our test on a compound without moments, one of about 70i cm⁻¹ in r²SCAN was a real 75 in PBEsol.", "The k-points can move a metal's low modes far: in our tests a denser mesh raised one by half in one metal, and made a large imaginary one real in another.", "The remaining notes are on the crystal's structure and ground state.", "A real form can lie above another if it is made at high pressure or temperature. DFT can also misrank two forms, as r²SCAN puts rutile above anatase, and hcp Co above bcc."], "structure": {"cell": {"a": 7.557, "c": 5.25}, "sites": [["Nb", "4d", "1/3", "2/3", 0], ["Nb", "6g", 0.2506, 0, 0.25], ["Si", "6g", 0.607, 0, 0.25]], "relaxed_in": "r²SCAN", "starting_structure": "a calculated one from the Materials Project"}, "values": {"conductivity_W_per_m_K": null}, "ground_state": {"method": "r²SCAN", "program": "our DFT code", "energy_above_hull_meV_per_atom": 107, "magnetic_order": "none"}, "notes_on_the_results": {"notes": ["No conductivity was calculated, since the Boltzmann equation needs every phonon to be real.", "There are imaginary modes at 2 of the 4 wavevectors that were calculated. The lowest calculated mode is 26i cm⁻¹ at M. It has 90% of its kinetic energy on Nb and 10% on Si, and moves the atoms mostly along c. Nb moves furthest. So the crystal, as calculated, would distort at 0 K, unless zero-point motion prevents it. Heat can make such a structure stable, which harmonic phonons can't show. The interpolation between the waves goes down to 46i cm⁻¹, which may be its own error.", "The remaining notes are on the crystal's structure and ground state.", "The crystal lies 107 meV per atom above another structure of this formula, a measured one (COD 1528784) in space group I4/mcm."]}, "run_times": {"this_property": ["Our DFT code, r²SCAN single point (16 atoms, 288 k-points): 23 s on 4 vCPUs (AMD EPYC).", "Our DFT code, r²SCAN single point, 36 runs: from 12 s (16 atoms, 768 k-points) to 5.2 min (32 atoms, 384 k-points) on 16 vCPUs (AMD EPYC), summing to 66 min.", "phonopy, phonon spectrum and thermal properties from given force constants (16 atoms): 2 s on 4 vCPUs (AMD EPYC).", "phonopy, phonon density of states from given force constants (16 atoms): 3 s on 4 vCPUs (AMD EPYC).", "Together these used 18 vCPU-hours."]}}